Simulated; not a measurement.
{"formula": "KLi4TlBi2", "space_group": "P4/mmm", "property": "effective masses", "method": {"name": "r²SCAN without spin–orbit coupling or phonons, as the bare bands' conductivity masses, averaged over each edge's carriers at 300 K", "program": "The DFT code and BoltzTraP2 26.3.1", "known_error": "In our tests on two lead chalcogenides, of whose gaps spin–orbit coupling takes much, masses without it were about four times the measured ones or more."}, "notes": ["A carrier's mass is the harmonic mean over directions.", "The distance to the next band is the least at one k-point, among the states within 0.1 eV of the edge.", "The remaining notes are on the crystal's structure and ground state.", "Without spin–orbit coupling, the gap in r²SCAN of a compound of Pb, Bi or Po can be far wider than the real one, as it is in PbTe and Bi₂Te₃.", "With spin–orbit coupling a gap in r²SCAN is usually too narrow, so it needn't be nearer the real one than the gap without."], "caution": "Some of these results are doubtful; see the notes after them.", "structure": {"cell": {"a": 5.123, "c": 7.265}, "sites": [["K", "1a", 0, 0, 0], ["Li", "4i", 0, 0.5, 0.2652], ["Tl", "1d", 0.5, 0.5, 0.5], ["Bi", "1b", 0, 0, 0.5], ["Bi", "1c", 0.5, 0.5, 0]], "relaxed_in": "r²SCAN", "starting_structure": "a calculated one from the Open Quantum Materials Database"}, "values": {"electron_mass_mₑ": 0.12, "electron_masses_by_direction_mₑ": {"in the ab plane": 0.084, "along c": 1.0}, "electron_density_of_states_mass_mₑ": 0.27, "effective_density_of_conduction_states_at_300_K_per_cm3": 3.6e+18, "conduction_bottom_at": "R", "distance_to_the_next_conduction_band_eV": 0.2, "hole_mass_mₑ": 0.11, "hole_masses_by_direction_mₑ": {"in the ab plane": 1.2, "along c": 0.039}, "hole_density_of_states_mass_mₑ": 0.44, "effective_density_of_valence_states_at_300_K_per_cm3": 7.4e+18, "valence_top_at": "A", "distance_to_the_next_valence_band_eV": 0.0}, "ground_state": {"method": "r²SCAN", "program": "dft", "energy_above_hull_meV_per_atom": 48, "magnetic_order": "none"}, "notes_on_the_results": {"notes": ["Spin–orbit coupling, which is left out, takes much of HSE06's gap, so the real masses may be far from these, and even several times lighter.", "With spin–orbit coupling HSE06 leaves little or no gap, so the real crystal may be a semimetal without these band edges.", "The remaining notes are on the crystal's structure and ground state.", "Spin–orbit coupling takes the ground state's density of states at the Fermi level from 0.00 to 0.02 per eV per atom."]}, "run_times": {"this_property": ["r²SCAN single point with band energies (8 atoms, 108 k-points, bands at 39 k-points): 7 s on 4 vCPUs (Intel Xeon).", "r²SCAN single point with band energies, 5 runs (8 atoms, 108 k-points): from 7 s (bands at 166 k-points) to 11 s (bands at 320 k-points) on 16 vCPUs (Intel Xeon), summing to 41 s.", "BoltzTraP2, band interpolation and Boltzmann transport (8 atoms, 6 bands, 677 irreducible k-points): 15 s on 4 vCPUs (Intel Xeon).", "Together these used 12 vCPU-minutes."]}}